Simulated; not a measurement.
{"formula": "PaF5", "space_group": "I4/m", "property": "Bader charges", "method": {"name": "r²SCAN+rVV10, with Bader's analysis of the density", "program": "our DFT code", "known_error": "In our tests on over 100 crystals, our DFT code's and VASP's mean charges of an element differed by 0.01 e in the median, and by about 0.3 e at most, in perchlorates, where our DFT code's match a calculation with all the electrons."}, "notes": ["Sites are numbered by element in the order of the structure's list, and are given only where an element's atoms differ by 0.05 e or more.", "A Bader charge is not an oxidation state: in a salt it's usually smaller, and in an alloy it also counts how the atoms share the space.", "Our own script averages the atoms' charges, and gives any maximum of the density on a bond between two like atoms of a non-metal or metalloid to those atoms.", "The values leave out spin–orbit coupling.", "The remaining notes are on the crystal's structure and ground state.", "Few compounds of Pa have been made, so a missing competing phase is likelier than usual.", "Where empty 5f levels set the gap, that in r²SCAN+rVV10 can be far narrower than a hybrid functional's, and we haven't tested it against measurement.", "With spin–orbit coupling a gap in r²SCAN+rVV10 is usually too narrow, so it needn't be nearer the real one than the gap without."], "caution": "The crystal's structure or ground state is in some doubt; see the notes after the results.", "values": {"mean_charges_e": {"Pa": 3.3, "F": -0.66}, "charges_of_unlike_sites_e": {"F1": -0.72, "F2": -0.65}, "mean_basin_volumes_Å3": {"Pa": 15.6, "F": 14.9}}, "structure": {"cell": {"a": 6.327, "c": 4.507}, "sites": [["Pa", "2a", 0, 0, 0], ["F", "2b", 0, 0, 0.5], ["F", "8h", 0.1189, 0.3008, 0]], "relaxed_in": "r²SCAN+rVV10", "starting_structure": "a calculated one, made by putting other elements into a structure from the Materials Project or the Crystallography Open Database and relaxing it with the learned potential PET-OMat"}, "ground_state": {"method": "r²SCAN+rVV10", "program": "our DFT code", "energy_above_hull_meV_per_atom": 63, "magnetic_order": "none"}, "notes_on_the_results": {"notes": ["The remaining notes are on the crystal's structure and ground state.", "The crystal lies 63 meV per atom above another structure of this formula, one from our own calculations in space group I-42d."]}, "run_times": {"this_property": ["Our DFT code, r²SCAN+rVV10 single point with Bader charges (6 atoms, 500 k-points): 25 s on 4 vCPUs (Intel Xeon)."]}}